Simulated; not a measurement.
{"formula": "LuZn3As3", "space_group": "P6_3/mmc", "property": "effective masses", "method": {"name": "r²SCAN without spin–orbit coupling or phonons, as the bare bands' conductivity masses, averaged over each edge's carriers at 300 K", "program": "The DFT code and BoltzTraP2 26.3.1", "known_error": "In our tests against HSE06 with spin–orbit coupling, r²SCAN's mean masses were 8% off for the electrons of 12 semiconductors and 13% off for the holes of nine, which were mostly too light."}, "notes": ["A carrier's mass is the harmonic mean over directions.", "The distance to the next band is the least at one k-point, among the states within 0.1 eV of the edge.", "Spin–orbit coupling splits a degenerate valence top, and can make the holes' density-of-states mass lighter."], "caution": "The crystal's structure or ground state is in some doubt; see the notes after the results.", "values": {"electron_mass_mₑ": 0.36, "electron_masses_by_direction_mₑ": {"in the ab plane": 0.24, "along c": 27}, "electron_density_of_states_mass_mₑ": 2.8, "effective_density_of_conduction_states_at_300_K_per_cm3": 1.2e+20, "conduction_bottom_at": "M", "distance_to_the_next_conduction_band_eV": 0.0, "hole_mass_mₑ": 0.38, "hole_masses_by_direction_mₑ": {"in the ab plane": 0.31, "along c": 0.73}, "hole_density_of_states_mass_mₑ": 0.64, "effective_density_of_valence_states_at_300_K_per_cm3": 1.3e+19, "valence_top_at": "Γ", "distance_to_the_next_valence_band_eV": 0.0}, "structure": {"cell": {"a": 4.08, "c": 20.295}, "sites": [["Lu", "2a", 0, 0, 0], ["Zn", "2c", "1/3", "2/3", 0.25], ["Zn", "4f", "1/3", "2/3", 0.6278], ["As", "2d", "1/3", "2/3", 0.75], ["As", "4f", "1/3", "2/3", 0.0817]], "relaxed_in": "r²SCAN", "starting_structure": "a calculated one, made by putting other elements into a structure from the Materials Project or the Crystallography Open Database and relaxing it with the learned potential PET-OMat"}, "ground_state": {"method": "r²SCAN", "program": "dft", "energy_above_hull_meV_per_atom": 12, "magnetic_order": "none"}, "notes_on_the_results": {"notes": ["Two bands meet at the valence top, to within 5 meV.", "The remaining notes are on the crystal's structure and ground state.", "In r²SCAN, a gap as narrow as this crystal's is often half the real one, or less."]}, "run_times": {"this_property": ["r²SCAN single point with band energies (14 atoms, 128 k-points, bands at 28 k-points): 30 s on 4 vCPUs (Intel Xeon).", "r²SCAN single point with band energies, 5 runs (14 atoms, 128 k-points): from 20 s (bands at 241 k-points) to 57 s (bands at 320 k-points) on 16 vCPUs (Intel Xeon), summing to 2.7 min.", "BoltzTraP2, band interpolation and Boltzmann transport (14 atoms, 8 bands, 510 irreducible k-points): 17 s on 4 vCPUs (AMD EPYC).", "Together these used 47 vCPU-minutes."]}}